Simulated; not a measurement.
{"formula": "CaLa2B10O19", "space_group": "C2", "property": "dielectric response", "method": {"name": "r²SCAN perturbation theory, at 0 K", "program": "dft", "known_error": "In our tests against measurements, in r²SCAN, electronic permittivities of main-group and closed-shell compounds were typically 4% too high (65 crystals), and static ones under 20 were 4% off (85, mostly measured at room temperature)."}, "notes": ["The indices and the reflectance, at normal incidence, hold well below the gap and above the vibrations, and the polarisability is by Clausius and Mossotti's relation. A single permittivity is a mean over directions, and the single index and the reflectance follow from the mean electronic permittivity. The principal indices are listed lowest first, and the birefringence is their spread.", "Tensors have x along a and y in the plane of a and b, and a Born tensor is that of the atom at its site's listed position, with a row for each direction of the field. An element's sites are numbered in the structure's order.", "The listed frequencies are harmonic, at Γ and transverse, with each degenerate set given once. Stability away from Γ wasn't calculated.", "The static permittivity is for a cell that keeps its shape, so it leaves out any part from a piezoelectric strain.", "The remaining notes are on the crystal's structure and ground state.", "The gap in r²SCAN is typically 20 to 30% too narrow, by our tests."], "structure": {"cell": {"a": 11.046, "b": 6.572, "c": 9.118, "beta": 91.44}, "sites": [["Ca", "2a", 0, -0.0035, 0], ["La", "4c", 0.1625, 0.184, 0.6417], ["B", "4c", 0.0384, 0.5083, 0.3383], ["B", "4c", 0.0663, 0.877, 0.3735], ["B", "4c", 0.1151, 0.7452, 0.7706], ["B", "4c", 0.1726, 0.1973, 0.2916], ["B", "4c", 0.2325, 0.2059, 0.0285], ["O", "2b", 0, 0.9503, 0.5], ["O", "4c", 0.0164, 0.8937, 0.7539], ["O", "4c", 0.0708, 0.3088, 0.366], ["O", "4c", 0.0728, 0.5389, 0.7231], ["O", "4c", 0.1104, 0.6629, 0.3872], ["O", "4c", 0.1451, 0.1838, 0.1354], ["O", "4c", 0.1488, 0.7398, 0.9273], ["O", "4c", 0.1772, 0.997, 0.363], ["O", "4c", 0.1943, 0.1853, 0.8886], ["O", "4c", 0.2164, 0.8092, 0.6809]], "relaxed_in": "r²SCAN", "starting_structure": "a measured one from the Crystallography Open Database"}, "values": {"static_permittivity": 8.46, "electronic_permittivity": 2.96, "ionic_permittivity": 5.5, "refractive_index": 1.72, "principal_refractive_indices": [1.701, 1.701, 1.759], "birefringence": 0.058, "reflectance_below_the_gap": 0.07, "electronic_polarisability_Å3_per_formula_unit": 31.2, "static_permittivity_tensor": [[8.46, 0, -0.3], [0, 8.36, 0], [-0.3, 0, 8.58]], "electronic_permittivity_tensor": [[2.98, 0, 0.1], [0, 2.89, 0], [0.1, 0, 3.01]], "born_charges_e": [{"site": "Ca", "mean": 2.41, "tensor": [[2.56, 0, -0.12], [0, 2.02, 0], [-0.15, 0, 2.64]]}, {"site": "La", "mean": 4.15, "tensor": [[4.02, 0.1, 0.28], [0.12, 4.01, 0.07], [0.28, 0.05, 4.43]]}, {"site": "B1", "mean": 2.12, "tensor": [[2.36, 0.02, 0.78], [0.04, 2.93, 0.03], [0.64, 0, 1.08]]}, {"site": "B2", "mean": 2.46, "tensor": [[2.55, -0.01, 0.12], [-0.05, 2.51, 0.2], [-0.07, 0.29, 2.31]]}, {"site": "B3", "mean": 2.45, "tensor": [[2.5, 0.29, 0.32], [0.14, 2.44, 0.05], [0.28, 0.14, 2.41]]}, {"site": "B4", "mean": 2.59, "tensor": [[2.56, 0.09, -0.33], [0.12, 2.56, -0.04], [-0.14, -0.16, 2.65]]}, {"site": "B5", "mean": 2.29, "tensor": [[2.49, 0.37, 0.29], [0.47, 0.88, 0.24], [0.42, 0.2, 3.48]]}, {"site": "O1", "mean": -1.95, "tensor": [[-1.91, 0, 0.3], [0, -1.54, 0], [0.38, 0, -2.41]]}, {"site": "O2", "mean": -1.82, "tensor": [[-1.96, 0.16, -0.47], [0.21, -1.66, 0.08], [-0.43, 0.05, -1.84]]}, {"site": "O3", "mean": -1.88, "tensor": [[-1.99, 0.57, 0.08], [0.56, -2.33, 0.12], [0.1, 0.03, -1.31]]}, {"site": "O4", "mean": -1.7, "tensor": [[-1.92, -0.34, -0.53], [-0.26, -2.17, -0.43], [-0.49, -0.4, -1.01]]}, {"site": "O5", "mean": -1.76, "tensor": [[-1.99, -0.21, -0.2], [-0.22, -2.39, -0.18], [-0.12, -0.18, -0.88]]}, {"site": "O6", "mean": -1.73, "tensor": [[-1.57, -0.27, 0.25], [-0.28, -0.9, -0.15], [0.29, -0.1, -2.71]]}, {"site": "O7", "mean": -1.69, "tensor": [[-2.02, 0.32, -0.55], [0.39, -0.98, 0.06], [-0.67, 0.08, -2.07]]}, {"site": "O8", "mean": -1.87, "tensor": [[-1.79, -0.24, 0.13], [-0.19, -2.32, 0.22], [0.12, 0.25, -1.5]]}, {"site": "O9", "mean": -2.02, "tensor": [[-1.28, -0.16, -0.49], [-0.21, -1.02, -0.17], [-0.5, -0.09, -3.75]]}, {"site": "O10", "mean": -1.82, "tensor": [[-2.28, 0.34, 0.22], [0.34, -1.8, 0.27], [0.18, 0.17, -1.39]]}], "infrared_active_frequencies_cm-1": [76, 89, 119, 124, 128, 137, 139, 144, 163, 165, 166, 173, 187, 195, 199, 214, 220, 223, 236, 255, 258, 272, 300, 303, 319, 368, 374, 376, 380, 396, 397, 408, 427, 435, 448, 481, 484, 502, 522, 523, 552, 555, 580, 594, 602, 603, 618, 627, 645, 654, 663, 673, 708, 717, 719, 736, 742, 755, 758, 781, 816, 818, 829, 846, 854, 897, 906, 913, 916, 932, 932, 953, 958, 972, 973, 1005, 1026, 1058, 1071, 1098, 1102, 1116, 1116, 1126, 1146, 1252, 1265, 1352, 1363, 1382, 1406, 1424, 1449], "permittivity_that_each_adds": [0.05, 0.01, 0.12, 0.4, 0.38, 0.04, 0.01, 0.14, 0.9, 0.36, 0.09, 0.36, 0.02, 0.17, 0.13, 0.06, 0.44, 0.02, 0.03, 0.0, 0.05, 0.13, 0.03, 0.01, 0.0, 0.0, 0.02, 0.0, 0.01, 0.0, 0.0, 0.01, 0.01, 0.0, 0.0, 0.0, 0.0, 0.0, 0.0, 0.01, 0.01, 0.0, 0.03, 0.0, 0.0, 0.0, 0.0, 0.01, 0.02, 0.01, 0.01, 0.01, 0.0, 0.01, 0.03, 0.0, 0.06, 0.02, 0.0, 0.0, 0.01, 0.03, 0.03, 0.0, 0.01, 0.04, 0.04, 0.09, 0.11, 0.21, 0.09, 0.1, 0.06, 0.0, 0.0, 0.03, 0.0, 0.05, 0.04, 0.01, 0.03, 0.0, 0.01, 0.02, 0.0, 0.0, 0.05, 0.01, 0.03, 0.01, 0.1, 0.0, 0.02], "other_optical_frequencies_cm-1": [], "highest_polar_longitudinal_frequency_cm-1": 1520}, "ground_state": {"method": "r²SCAN", "program": "dft", "energy_above_hull_meV_per_atom": 0, "magnetic_order": "none"}, "notes_on_the_results": {"notes": ["Of the 5.50 that the ions add to the mean permittivity, 0.90 comes from the vibration at 163 cm⁻¹ (kinetic energy 52% O and 38% La). The lowest vibration that adds 0.1 or more is at 119 cm⁻¹ (64% La and 21% O), and adds 0.12. The polar vibrations' mean frequency, weighted by what each adds and taken over inverse squares, is 188 cm⁻¹. That leaves out those under 119 cm⁻¹, which together add only 0.07.", "The lowest optical vibration's kinetic energy is 48% La, 39% O and 10% B, and the highest one's 72% B and 28% O."]}, "run_times": {"this_property": ["r²SCAN DFPT Γ-point phonons, permittivity and Born charges with their ground state (32 atoms, 36 k-points, further k-points of its own for the field's response): 85 s on 16 vCPUs (AMD EPYC)."]}}